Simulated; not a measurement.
{"material": "amorphous SiO₂/largely crystalline HfO₂ with an oxide layer of 75% Ac and 25% Sr", "family": "dipole layers between amorphous silica and largely crystalline hafnia", "design": {"dopant": "Ac", "codopant": "Sr", "share": 25}, "added_cations_1e14_per_cm2": {"Ac": 5.44, "Sr": 1.81}, "method": "Learned potentials made this structure. NEP89 quenched the two films, and PET-MAD relaxed them, and then, with every mass set to 25 u, melted the middle of the stack at 5000 K, held it at 3200 K for 4.5 ps, cooled it to 1400 K in 9 ps and then to 100 K, and relaxed it. r²SCAN at 500 eV (PAW, Γ point, dipole correction) then relaxed it for up to 12 steps, towards 0.12 eV/Å. Atoms tagged 0 stayed where the potentials put them, and those tagged 2 moved as one body. The undoped stacks' and crystalline oxides' values were calculated beforehand in the DFT code, with the same PAW files. A threshold shift is the vacuum step of a blank, which is the same stack with a layer of HfO₂, less this stack's.", "check_against_measurements": "This method missed its check: for six elements, differences between mean shifts were 0.32 V off, where 0.25 was allowed and predicting no change gives 0.44. That supports a large change's direction, and not its size. The other quantities are unchecked. No measured shift was compared for Ac. Measured with Sr alone, in other stacks: the most negative of five caps of unknown dose (Kirsch et al., Applied Physics Letters, 2008), whose shifts were 0.25 to 0.6 V in size (Sivasubramani et al., VLSI Symposium 2007).", "limits": "There is no silicon channel, gate metal or fixed charge, and the layer was put at the interface by hand. The potentials have no explicit long-range electrostatics. PET-MAD's energies favour large dipoles more than r²SCAN's do, so it probably exaggerates differences between layers. The slab's free faces can set its gap. The melt's height is fixed by an assumed volume for each oxide, which the added thickness mostly repeats.", "note": "This is one small glass. Its step scatters from glass to glass by 0.6 to 1.2 V, depending on the layer, so only the mean of many is a prediction. A state's shares are as the DFT code divides it among the atoms, and another division would give other shares.", "zero_of_the_shifts": "The blank only adds HfO₂ to HfO₂, which should shift nothing, yet its vacuum step lies 0.26 ± 0.05 V from that of the stack with no layer, for an unknown cause. So the zero of these shifts is unsure by about that much, and those from the blank were mostly more negative than the measured ones.", "threshold_shift_of_all_cells_V": {"mean": -0.721, "standard_error": 0.079, "cells": 128, "mean_from_the_stack_with_no_layer": -0.456}, "r2SCAN": {"vacuum_step_hafnia_less_silica_eV": -1.282, "slab_gap_eV": 3.601, "highest_filled_state_shares": {"O": 0.95, "Si": 0.02, "Hf": 0.0, "Ac": 0.02, "Sr": 0.0}, "lowest_empty_state_shares": {"O": 0.39, "Si": 0.0, "Hf": 0.61, "Ac": 0.0, "Sr": 0.0}, "threshold_shift_V": -0.107, "largest_force_left_eV_per_angstrom": 0.095, "dopants": {"Ac": {"effective_coordination_number": 5.85, "oxygen_bond_angstrom": 2.55, "share_of_its_oxygens_on_Si": 0.59, "share_of_its_oxygens_on_Hf": 0.48}, "Sr": {"effective_coordination_number": 5.25, "oxygen_bond_angstrom": 2.469, "share_of_its_oxygens_on_Si": 0.75, "share_of_its_oxygens_on_Hf": 0.33}}, "Si_O_Si_bridges": 38, "oxygens_on_one_Si": 20, "O_O_bonds": 0}, "structure_from_the_learned_potentials": {"cell_angstrom": [10.5, 10.5, 30.0], "elements": "O O O Si O O Si Si O O O O O O Si O O Si Si O O O Si O O Si Si Si Si O O O Si Si O O O O O O O O O Si O Si O O O O O O Si Si Si O Si O Si O Si O O Si O Si Si O O O O O O O Hf O O O Hf O O O Hf O O O O Hf Hf Hf O Hf Hf Hf O Hf Hf O Hf O Hf Hf O O O Hf Hf O O O O O Hf O O O Hf O O O Hf Hf O Hf O Hf Hf O O O O O O O O O Hf O O O O O O O O Ac Ac O Sr O Sr Ac Ac O O Ac Ac O O O O O O", "tags": "0010101110110011100001100000111101010111100011001100110001111111000011002121222112111212221121211121112122122111121222122221211111122211222212121111111111111111111", "positions_angstrom": [[1.993, 1.491, 9.016], [4.124, 2.274, 7.619], [0.661, 3.44, 11.32], [9.264, 4.665, 6.095], [8.535, 9.208, 10.354], [5.684, 2.677, 5.588], [4.915, 9.475, 9.594], [5.253, 3.991, 10.362], [7.886, 1.232, 10.186], [8.797, 4.752, 7.65], [6.584, 8.634, 12.086], [0.738, 5.554, 9.525], [2.145, 7.383, 8.079], [10.11, 0.345, 8.772], [8.327, 5.869, 12.127], [8.666, 9.49, 13.592], [3.762, 3.488, 9.769], [0.971, 0.713, 8.009], [4.201, 2.12, 6.014], [4.209, 0.537, 5.651], [8.827, 8.846, 6.105], [5.837, 2.711, 11.218], [8.595, 0.007, 9.368], [0.707, 1.694, 6.726], [6.186, 9.282, 6.084], [2.077, 8.446, 6.847], [9.853, 7.606, 6.414], [4.667, 9.713, 6.472], [6.504, 1.257, 11.087], [5.083, 5.192, 16.725], [7.709, 4.384, 12.363], [6.443, 4.341, 9.276], [0.854, 7.152, 9.044], [1.035, 3.101, 16.506], [7.365, 2.613, 7.719], [4.862, 5.252, 11.28], [4.688, 10.034, 8.061], [3.7, 8.885, 10.473], [9.902, 5.563, 11.776], [1.051, 7.988, 10.381], [9.253, 6.206, 18.781], [10.065, 7.369, 8.041], [2.804, 2.816, 5.44], [7.881, 3.848, 8.636], [5.423, 0.302, 10.39], [10.125, 10.281, 13.443], [1.689, 9.894, 7.451], [1.978, 3.761, 7.717], [0.864, 1.704, 17.41], [7.786, 6.676, 10.798], [3.549, 8.567, 6.171], [7.71, 10.076, 8.108], [8.21, 6.625, 17.536], [4.959, 9.394, 15.598], [2.926, 2.761, 8.586], [8.186, 3.61, 5.422], [1.425, 3.113, 6.332], [6.104, 8.338, 9.567], [7.102, 9.681, 13.197], [10.089, 3.42, 15.796], [7.282, 8.183, 10.663], [7.976, 6.644, 13.479], [10.164, 0.66, 14.817], [10.375, 4.563, 10.508], [9.304, 6.249, 5.678], [7.235, 2.443, 6.096], [7.643, 9.903, 6.497], [7.726, 0.898, 5.806], [9.023, 3.825, 9.844], [4.61, 0.383, 16.093], [0.268, 4.088, 5.762], [0.856, 7.983, 5.863], [8.33, 4.865, 24.526], [9.503, 1.293, 20.913], [1.786, 3.112, 24.15], [1.266, 6.84, 19.355], [8.327, 1.366, 24.521], [0.314, 10.113, 22.764], [9.7, 8.362, 23.051], [4.263, 1.369, 20.931], [4.165, 6.642, 18.846], [0.312, 3.114, 22.762], [5.394, 8.427, 19.004], [7.726, 1.522, 16.995], [9.486, 4.905, 20.934], [3.037, 10.12, 22.566], [3.882, 8.353, 20.829], [1.786, 10.113, 24.152], [1.786, 6.612, 24.145], [7.037, 6.612, 24.153], [7.453, 3.3, 14.877], [3.243, 3.12, 20.485], [4.452, 8.365, 23.048], [2.986, 10.292, 20.446], [3.08, 8.365, 24.518], [8.006, 10.07, 20.324], [7.992, 6.653, 20.533], [6.875, 6.787, 18.518], [7.033, 3.112, 24.15], [9.402, 10.164, 18.729], [8.059, 3.2, 20.362], [0.291, 4.888, 19.262], [0.637, 1.364, 24.578], [7.98, 5.505, 16.445], [3.08, 4.862, 24.516], [9.7, 1.363, 23.05], [0.156, 1.185, 19.245], [5.889, 8.367, 24.578], [5.562, 3.112, 22.76], [1.881, 1.679, 20.138], [7.047, 3.636, 18.379], [4.25, 3.367, 18.786], [8.241, 3.35, 16.626], [3.039, 6.614, 22.562], [3.814, 6.163, 13.956], [5.565, 6.615, 22.764], [4.448, 1.362, 23.05], [0.639, 4.866, 24.576], [6.902, 4.927, 20.48], [8.288, 10.113, 22.567], [7.035, 10.113, 24.15], [9.698, 4.863, 23.051], [8.33, 8.363, 24.524], [5.493, 4.95, 18.66], [0.639, 8.36, 24.576], [2.954, 6.475, 20.471], [0.115, 8.395, 18.584], [6.82, 9.788, 18.647], [9.356, 8.308, 20.705], [7.081, 1.453, 20.239], [6.724, 8.292, 20.654], [8.287, 6.613, 22.568], [0.315, 6.612, 22.756], [5.888, 4.863, 24.575], [4.09, 9.982, 18.842], [1.813, 4.617, 20.474], [4.451, 4.863, 23.046], [5.886, 1.362, 24.576], [3.033, 3.109, 22.563], [3.079, 1.365, 24.526], [4.275, 4.947, 20.9], [8.284, 3.117, 22.566], [1.228, 9.797, 19.631], [5.566, 10.114, 22.757], [8.986, 7.968, 17.171], [9.571, 2.952, 13.19], [3.196, 6.806, 11.789], [6.315, 9.457, 14.613], [1.532, 10.202, 11.039], [3.634, 8.813, 14.875], [8.421, 10.008, 16.203], [3.222, 6.624, 16.179], [5.644, 1.388, 18.107], [1.014, 9.45, 13.383], [1.286, 4.403, 17.509], [6.253, 5.244, 14.295], [2.016, 0.118, 15.632], [1.24, 8.687, 17.024], [9.664, 3.135, 18.979], [2.099, 2.698, 15.398], [5.232, 8.332, 16.822], [10.065, 0.783, 12.18], [6.882, 0.691, 12.586]]}, "structure_after_r2SCAN": {"cell_angstrom": [10.5, 10.5, 30.0], "elements": "O O O Si O O Si Si O O O O O O Si O O Si Si O O O Si O O Si Si Si Si O O O Si Si O O O O O O O O O Si O Si O O O O O O Si Si Si O Si O Si O Si O O Si O Si Si O O O O O O O Hf O O O Hf O O O Hf O O O O Hf Hf Hf O Hf Hf Hf O Hf Hf O Hf O Hf Hf O O O Hf Hf O O O O O Hf O O O Hf O O O Hf Hf O Hf O Hf Hf O O O O O O O O O Hf O O O O O O O O Ac Ac O Sr O Sr Ac Ac O O Ac Ac O O O O O O", "tags": "0010101110110011100001100000111101010111100011001100110001111111000011002121222112111212221121211121112122122111121222122221211111122211222212121111111111111111111", "positions_angstrom": [[1.993, 1.491, 9.016], [4.124, 2.274, 7.619], [0.775, 3.422, 11.18], [9.264, 4.665, 6.095], [8.565, 9.141, 10.275], [5.684, 2.677, 5.588], [4.948, 9.375, 9.546], [5.271, 3.926, 10.377], [7.881, 1.21, 10.143], [8.797, 4.752, 7.65], [6.628, 8.572, 11.924], [0.78, 5.563, 9.51], [2.145, 7.383, 8.079], [10.11, 0.345, 8.772], [8.266, 5.756, 11.98], [8.802, 9.347, 13.37], [3.768, 3.507, 9.751], [0.971, 0.713, 8.009], [4.201, 2.12, 6.014], [4.209, 0.537, 5.651], [8.827, 8.846, 6.105], [5.773, 2.582, 11.181], [8.619, -0.019, 9.364], [0.707, 1.694, 6.726], [6.186, 9.282, 6.084], [2.077, 8.446, 6.847], [9.853, 7.606, 6.414], [4.667, 9.713, 6.472], [6.511, 1.166, 11.044], [5.232, 5.241, 16.422], [7.668, 4.258, 12.109], [6.449, 4.308, 9.292], [0.854, 7.152, 9.044], [1.23, 3.138, 16.172], [7.365, 2.613, 7.719], [4.928, 5.133, 11.376], [4.688, 10.034, 8.061], [3.723, 8.758, 10.369], [9.877, 5.466, 11.731], [1.016, 7.996, 10.37], [9.46, 6.338, 18.494], [10.065, 7.369, 8.041], [2.804, 2.816, 5.44], [7.881, 3.848, 8.636], [5.444, 0.176, 10.389], [10.219, 10.2, 13.192], [1.689, 9.894, 7.451], [1.978, 3.761, 7.717], [1.017, 1.755, 17.09], [7.847, 6.592, 10.612], [3.549, 8.567, 6.171], [7.71, 10.076, 8.108], [8.416, 6.692, 17.219], [5.074, 9.377, 15.338], [2.926, 2.761, 8.586], [8.186, 3.61, 5.422], [1.425, 3.113, 6.332], [6.146, 8.261, 9.422], [7.229, 9.56, 13.035], [10.291, 3.447, 15.44], [7.324, 8.094, 10.519], [7.769, 6.503, 13.294], [10.22, 0.668, 14.51], [10.414, 4.53, 10.446], [9.304, 6.249, 5.678], [7.235, 2.443, 6.096], [7.643, 9.903, 6.497], [7.726, 0.898, 5.806], [9.077, 3.765, 9.784], [4.762, 0.395, 15.77], [0.268, 4.088, 5.762], [0.856, 7.983, 5.863], [8.486, 4.953, 24.192], [9.673, 1.412, 20.581], [1.941, 3.2, 23.816], [1.467, 6.9, 19.012], [8.483, 1.453, 24.187], [0.47, 10.201, 22.43], [9.856, 8.45, 22.717], [4.421, 1.457, 20.612], [4.353, 6.701, 18.566], [0.468, 3.202, 22.428], [5.54, 8.509, 18.69], [8.025, 1.593, 16.874], [9.668, 4.972, 20.607], [3.193, 10.208, 22.232], [4.047, 8.436, 20.514], [1.942, 10.201, 23.818], [1.942, 6.699, 23.811], [7.193, 6.7, 23.819], [7.578, 3.215, 14.691], [3.406, 3.196, 20.145], [4.608, 8.453, 22.714], [3.141, 10.382, 20.113], [3.236, 8.453, 24.184], [8.157, 10.15, 19.985], [8.156, 6.735, 20.204], [7.07, 6.871, 18.187], [7.189, 3.2, 23.816], [9.566, 10.209, 18.428], [8.224, 3.276, 20.014], [0.464, 4.962, 18.931], [0.793, 1.452, 24.244], [8.241, 5.506, 16.208], [3.236, 4.95, 24.182], [9.856, 1.451, 22.716], [0.312, 1.248, 18.911], [6.045, 8.454, 24.244], [5.718, 3.2, 22.426], [2.046, 1.754, 19.791], [7.217, 3.706, 18.103], [4.42, 3.458, 18.47], [8.474, 3.412, 16.368], [3.195, 6.702, 22.228], [3.638, 6.064, 13.827], [5.721, 6.702, 22.43], [4.603, 1.45, 22.716], [0.795, 4.954, 24.242], [7.086, 5.023, 20.193], [8.444, 10.201, 22.233], [7.191, 10.201, 23.816], [9.854, 4.951, 22.717], [8.486, 8.451, 24.19], [5.678, 5.032, 18.304], [0.795, 8.448, 24.242], [3.125, 6.543, 20.15], [0.28, 8.451, 18.281], [6.979, 9.857, 18.313], [9.536, 8.388, 20.425], [7.242, 1.519, 19.939], [6.899, 8.374, 20.336], [8.443, 6.701, 22.234], [0.47, 6.7, 22.422], [6.044, 4.951, 24.241], [4.263, 10.085, 18.542], [1.983, 4.69, 20.136], [4.607, 4.951, 22.712], [6.042, 1.45, 24.242], [3.189, 3.196, 22.229], [3.235, 1.452, 24.192], [4.431, 5.016, 20.602], [8.44, 3.204, 22.232], [1.385, 9.874, 19.318], [5.722, 10.202, 22.423], [9.186, 8.031, 16.826], [9.552, 2.83, 12.965], [3.051, 6.649, 11.675], [6.487, 9.367, 14.466], [1.722, 10.176, 10.928], [3.776, 8.806, 14.576], [8.517, 10.082, 15.969], [3.22, 6.722, 16.027], [5.801, 1.481, 17.767], [1.138, 9.423, 13.205], [1.452, 4.449, 17.182], [6.032, 4.953, 13.944], [2.16, 0.163, 15.29], [1.443, 8.7, 16.752], [9.834, 3.227, 18.635], [2.345, 2.702, 15.131], [5.292, 8.362, 16.602], [10.142, 0.638, 11.887], [6.978, 0.609, 12.517]]}, "run_times": ["melt and quench of 2 cells with the learned potential PET-MAD, 64 runs (163 atoms): 2,123 to 6,211 s each on 4 vCPUs (AMD EPYC, Intel Xeon).", "r²SCAN relaxation, 128 runs (163 atoms): 343 to 2,501 s each on 16 vCPUs (AMD EPYC, Intel Xeon).", "HSE06 single point, 4 runs (163 atoms): 776 to 2,224 s each on 16 vCPUs (AMD EPYC, Intel Xeon)."]}